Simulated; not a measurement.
{"formula": "ZrVIr", "space_group": "Imma", "property": "plasma frequency and Fermi velocity", "method": {"name": "r²SCAN", "program": "The DFT code and BoltzTraP2 26.3.1", "known_error": "In our tests on 28 metals, its plasma frequencies missed the measured ones by 13% in the median and were mostly too high, most of all in the magnets Fe and FeSn, at 1.7 and 2.6 times the measured."}, "notes": ["BoltzTraP2 interpolated the bands from 320 irreducible k-points. The sums over the Fermi surface are at 300 K, without spin–orbit coupling. The plasma frequency is Drude's, unscreened. All electrons are taken to have one mean free path λ, which isn't calculated. Correlations that make electrons heavier are left out."], "structure": {"cell": {"a": 4.991, "b": 5.457, "c": 7.23}, "sites": [["Zr", "4e", 0, 0.25, 0.6231], ["V", "4c", 0.25, 0.25, 0.25], ["Ir", "4a", 0, 0, 0]], "relaxed_in": "r²SCAN", "starting_structure": "a calculated one from the Alexandria database"}, "values": {"plasma_frequency_eV": 4.02, "rms_fermi_velocity_1e5_m_per_s": 4.05, "resistivity_times_mean_free_path_1e-16_ohm_m2": 12.6, "lowest_plasma_frequency_eV": 3.59, "highest_plasma_frequency_eV": 4.39, "resistivity_times_mean_free_path_along_best_axis_1e-16_ohm_m2": 10.2, "resistivity_times_mean_free_path_along_worst_axis_1e-16_ohm_m2": 15.8}, "ground_state": {"method": "r²SCAN", "program": "dft", "energy_above_hull_meV_per_atom": 0, "magnetic_order": "none"}, "notes_on_the_results": {"notes": ["The plasma frequency is 4.39 eV along a, 4.04 along c and 3.59 along b, with a root mean square of 4.02. On their own k-mesh, these sums have 0.62 states per eV and atom at the Fermi level.", "The resistivity times λ is 10.2 × 10⁻¹⁶ Ω m² along a, 13.1 along c and 15.8 along b, with a harmonic mean of 12.6."]}, "run_times": {"this_property": ["r²SCAN single point with band energies (6 atoms, 8×8×8 k-mesh, bands at 140 k-points): 19 s on 4 vCPUs (AMD EPYC).", "r²SCAN single point with band energies, 2 runs (6 atoms, 8×8×8 k-mesh, bands at 320 k-points): 8 to 10 s each on 16 vCPUs (AMD EPYC).", "BoltzTraP2, band interpolation and Boltzmann transport, 2 runs (6 atoms, 6 bands): 3 s (140 irreducible k-points) and 5 s (320 irreducible k-points) on 4 vCPUs (AMD EPYC).", "Together these used 6.6 vCPU-minutes."]}}